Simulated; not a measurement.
{"formula": "TlSbCl4", "space_group": "P2_1/c", "property": "electric field gradients and quadrupole couplings", "method": {"name": "r²SCAN+rVV10", "program": "dft", "known_error": "In our tests on 74 crystals, 83 quadrupole couplings of various elements lay typically 10% from the measured ones, and within 25% four times in five, though small ones can be far off."}, "notes": ["The gradients are for atoms at rest. Vzz is the tensor's principal value of largest size. A coupling is the size of eQVzz/h, for the isotope's tabulated quadrupole moment Q (Stone, IAEA, INDC(NDS)-0833, 2021). A site's number counts its element's sites in the structure's order.", "Spin–orbit coupling is left out, which can move the gradients at and beside Tl and Sb. In our tests it moved some heavy elements' by next to nothing, and Bi's in Bi₂Se₃ by over half.", "We haven't compared a gradient at Tl with measurement, so the known error doesn't cover it.", "The remaining notes are on the crystal's structure and ground state.", "Without spin–orbit coupling, the gap in r²SCAN+rVV10 of a halide of Tl or Pb is typically about 10% too narrow.", "With spin–orbit coupling a gap in r²SCAN+rVV10 is usually too narrow, so it needn't be nearer the real one than the gap without."], "caution": "The crystal's structure or ground state is in some doubt; see the notes after the results.", "values": {"sites": {"Tl": {"Vzz_1e21_V_per_m2": 5.52, "asymmetry": 0.8}, "Sb": {"Vzz_1e21_V_per_m2": -21.1, "asymmetry": 0.13, "isotope": "121Sb", "quadrupole_coupling_size_MHz": 277, "highest_NQR_line_MHz": 82.7}, "Cl1": {"Vzz_1e21_V_per_m2": 11.0, "asymmetry": 0.1, "Vzz_axis": "towards a neighbouring Sb", "isotope": "35Cl", "quadrupole_coupling_size_MHz": 21.6, "highest_NQR_line_MHz": 10.8}, "Cl2": {"Vzz_1e21_V_per_m2": 20.3, "asymmetry": 0.09, "Vzz_axis": "towards a neighbouring Sb", "isotope": "35Cl", "quadrupole_coupling_size_MHz": 40.1, "highest_NQR_line_MHz": 20.1}, "Cl3": {"Vzz_1e21_V_per_m2": 19.3, "asymmetry": 0.24, "Vzz_axis": "towards a neighbouring Sb", "isotope": "35Cl", "quadrupole_coupling_size_MHz": 38.2, "highest_NQR_line_MHz": 19.3}, "Cl4": {"Vzz_1e21_V_per_m2": 9.56, "asymmetry": 0.26, "Vzz_axis": "towards a neighbouring Sb", "isotope": "35Cl", "quadrupole_coupling_size_MHz": 18.9, "highest_NQR_line_MHz": 9.55}}}, "structure": {"cell": {"a": 8.778, "b": 8.488, "c": 9.219, "beta": 100.53}, "sites": [["Tl", "4e", 0.1119, 0.2494, 0.5264], ["Sb", "4e", 0.3564, 0.6699, 0.2416], ["Cl", "4e", 0.0778, 0.5691, 0.2476], ["Cl", "4e", 0.2428, 0.5879, 0.6333], ["Cl", "4e", 0.3153, 0.5619, 0.9968], ["Cl", "4e", 0.3825, 0.2012, 0.8167]], "relaxed_in": "r²SCAN+rVV10", "starting_structure": "a calculated one from the Alexandria database"}, "ground_state": {"method": "r²SCAN+rVV10", "program": "dft", "energy_above_hull_meV_per_atom": 6, "magnetic_order": "none"}, "notes_on_the_results": {"notes": ["By Löwdin's projections, Cl1's p orbital along the axis of Vzz holds 1.67 electrons, and the two across it 1.87 each on average; Cl2's p orbital along the axis of Vzz holds 1.54 electrons, and the two across it 1.92 each on average; Cl3's p orbital along the axis of Vzz holds 1.55 electrons, and the two across it 1.90 each on average. These counts move charge from anions to cations, so they compare only between sites with like neighbours, and to about 0.03 electron. In our tests such counts followed large changes of a gradient, but not always those of about 10%.", "The remaining notes are on the crystal's structure and ground state.", "The crystal's relaxation moved far from the starting structure."]}, "run_times": {"this_property": ["r²SCAN+rVV10 single point with electric field gradients (24 atoms, 60 k-points): 26 s on 16 vCPUs (Intel Xeon).", "r²SCAN+rVV10 single point (24 atoms, 60 k-points): 46 s on 16 vCPUs (Intel Xeon).", "Together these used 19 vCPU-minutes."]}}